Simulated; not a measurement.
{"formula": "Rb4Zn7As7", "space_group": "Cmcm", "property": "relaxed structure and formation energy", "method": {"name": "r²SCAN+rVV10", "program": "dft"}, "notes": ["The hull is built from a list of measured and predicted phases of these elements, in the same method. Most of those were relaxed by a learned potential and then loosely by DFT, which in a few left the potential's cell as it was.", "The states at the Fermi level are averaged over about 0.1 eV.", "A label such as Rb1 counts that element's sites, in the structure's order.", "The formation energy is relative to bcc Rb, hcp Zn and grey As.", "Our list of phases has no other structure of this formula, so none was compared."], "structure": {"cell": {"a": 4.074, "b": 24.891, "c": 17.58}, "sites": [["Rb", "4a", 0, 0, 0], ["Rb", "4c", 0, 0.2806, 0.25], ["Rb", "8f", 0, 0.1374, 0.1168], ["Zn", "4c", 0, 0.9873, 0.25], ["Zn", "8f", 0, 0.1519, 0.5999], ["Zn", "8f", 0, 0.2817, 0.034], ["Zn", "8f", 0, 0.4247, 0.1644], ["As", "4c", 0, 0.8879, 0.25], ["As", "8f", 0, 0.2528, 0.6048], ["As", "8f", 0, 0.3873, 0.0373], ["As", "8f", 0, 0.4728, 0.679]], "relaxed_in": "r²SCAN+rVV10", "before_relaxation": {"source": "a measured one from the Crystallography Open Database", "space_group": "Cmcm", "cell": {"a": 4.188, "b": 24.844, "c": 17.606}, "sites": [["Rb", "4a", 0, 0, 0], ["Rb", "4c", 0, 0.2809, 0.25], ["Rb", "8f", 0, 0.1358, 0.1173], ["Zn", "4c", 0, 0.9937, 0.25], ["Zn", "8f", 0, 0.1484, 0.6023], ["Zn", "8f", 0, 0.2829, 0.0358], ["Zn", "8f", 0, 0.4281, 0.1662], ["As", "4c", 0, 0.8901, 0.25], ["As", "8f", 0, 0.2524, 0.605], ["As", "8f", 0, 0.3891, 0.0389], ["As", "8f", 0, 0.4694, 0.6829]]}}, "values": {"formation_energy_eV_per_atom": -0.455, "energy_above_hull_meV_per_atom": 12, "cohesive_energy_eV_per_atom": 2.48, "band_gap_eV": 0.0, "states_at_fermi_level_per_eV_per_atom": 0.1, "unenhanced_sommerfeld_coefficient_mJ_per_K2_per_mol_of_atoms": 0.23, "density_g_per_cm3": 4.93, "volume_Å3_per_atom": 24.76, "magnetic_order": "none", "dimensions_of_bonding": 3, "is_polar": false, "nearest_neighbours_Å": {"Zn–As": 2.42, "As–As": 2.5, "Rb–As": 3.36}, "neighbours": {"Rb1": "8 As (4 at 3.53 and 4 at 3.81 Å) [RbAs₈ cube]", "Rb2": "6 As (2 at 3.36 and 4 at 3.37 Å) [distorted RbAs₆ trigonal prism]", "Rb3": "6 As (2 at 3.41, 2 at 3.45 and 2 at 3.59 Å)", "Zn1": "5 As (1 at 2.48 and 4 at 2.59 Å) and 4 Zn at 2.97 Å", "Zn2": "4 As (3 at 2.51 and 1 at 2.82 Å) and 4 Zn (2 at 2.87 and 2 at 3.01 Å) [ZnAs₄ tetrahedron, uneven bonds, angles 106 to 114°]", "Zn3": "4 As (3 at 2.54 and 1 at 2.63 Å) and 4 Zn (2 at 2.84 and 2 at 2.87 Å) [ZnAs₄ tetrahedron]", "Zn4": "4 As (1 at 2.42, 1 at 2.56 and 2 at 2.69 Å) and 5 Zn (2 at 2.97 and 3 at 3.01 Å) [ZnAs₄ tetrahedron, uneven bonds, angles 98 to 118°]", "As1": "7 Zn (1 at 2.48, 4 at 2.69 and 2 at 2.82 Å) and 2 Rb at 3.36 Å", "As2 and As3": "4 Zn at 2.42 to 2.63 Å and 4 Rb at 3.37 to 3.53 Å", "As4": "1 As at 2.50 Å, 3 Zn (1 at 2.56 and 2 at 2.59 Å) and 4 Rb (2 at 3.59 and 2 at 3.81 Å)"}, "shortest_distances_of_other_pairs_Å": {"Rb–Zn": 3.73, "Rb–Rb": 3.99}, "lowest_mixture_of_other_formulas": [{"formula": "Rb2Zn5As4", "space_group": "Cmcm", "share_of_atoms": 0.713, "formation_energy_eV_per_atom": -0.441, "structure_is_from": "the Materials Project"}, {"formula": "RbZnAs", "space_group": "P6_3/mmc", "share_of_atoms": 0.194, "formation_energy_eV_per_atom": -0.569, "structure_is_by_analogy": true}, {"formula": "Rb3As7", "space_group": "P2_1/c", "share_of_atoms": 0.093, "formation_energy_eV_per_atom": -0.455, "structure_is_from": "the Materials Project"}], "energy_above_that_mixture_meV_per_atom": 12}, "measured": ["Measured at 173 K: a = 4.188 Å, b = 24.844 Å and c = 17.606 Å (Khatun et al., Inorganic Chemistry, 2013; COD 4336602). The relaxed volume is 2.7% smaller. In the measured cell, the relaxed fractional coordinates put every atom within 0.16 Å of its measured place. One As atom's nearest As in the measured crystal lies at 2.36 Å, and in the relaxed one those two lie 2.50 Å apart. Either the calculation or the measurement may be at fault, since published coordinates are often much less sure than the cell.", "Measured: volume 25.44 Å³/atom (173 K, diffraction)."], "notes_on_the_results": {"notes": ["DFT reaches this structure both by itself and after a learned potential has taken the relaxation's first steps. No distortion of lower symmetry was looked for, except any that an order of spins or orbitals brings, so the crystal may be unstable against one.", "Through its 4 to 5 As, each Zn shares edges with 4 to 6 Zn, and corners with 2 to 7 Zn (Zn–As–Zn 98 to 140°). That count leaves out Rb.", "The relaxed crystal is itself among the listed phases, one from the Materials Project, and the Materials Project or the COD lists a sample in its space group.", "No lower state came from starting with parallel spins."], "on_the_method": {"known_error": "On compounds with a large volume per atom in our tests, it missed measured formation enthalpies by 0.06 eV per atom and volumes by 1.7% on average. Its competing phases and elements may have used any of our builds. Put on one zero, their energies agreed within 0.13 meV per atom in nine of ten, but about one magnetic run in fifty ended in another state."}}, "run_times": {"relaxation_and_ground_state": ["The learned potential PET-MAD, first guess at the structure, which DFT may not use (36 atoms): 12 s on 4 vCPUs (AMD EPYC).", "r²SCAN+rVV10 single point, 6 runs (36 atoms): from 17 s (40 k-points, light settings) to 35 s (135 k-points) on 16 vCPUs (AMD EPYC), summing to 2.5 min.", "r²SCAN+rVV10 relaxation, 2 runs (36 atoms, 6 steps): 25 s (20 k-points) and 42 s (81 k-points) on 16 vCPUs (AMD EPYC).", "r²SCAN+rVV10 single point with band energies (36 atoms, 80 k-points, bands at 69 k-points): 54 s on 16 vCPUs (AMD EPYC).", "Together these used 73 vCPU-minutes."]}}